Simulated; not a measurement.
{"formula": "CuC3N3H4Br", "space_group": "P-1", "property": "dielectric response", "method": {"name": "r²SCAN perturbation theory for the field, and r²SCAN+rVV10 finite displacements for the vibrations, at 0 K", "program": "dft", "known_error": "In our tests against measurements, in r²SCAN, electronic permittivities under 5, in transition metals' compounds, were typically 10% off (4 crystals), and static ones under 20 were 4% off (85, mostly measured at room temperature), but no tested crystal was molecular or hydrogen-bonded."}, "notes": ["Harmonic stretches of bonds to H lie several per cent above the real ones.", "Our six compounds of Cu had electronic permittivities 15 to 38% too high.", "Any group that turns in the real crystal, and would add to the static permittivity, is held here in one orientation.", "The indices and the reflectance, at normal incidence, hold well below the gap and above the vibrations, and the polarisability is by Clausius and Mossotti's relation. A single permittivity is a mean over directions, and the single index and the reflectance follow from the mean electronic permittivity. The principal indices are listed lowest first, and the birefringence is their spread.", "Tensors have x along a and y in the plane of a and b, and a Born tensor is that of the atom at its site's listed position, with a row for each direction of the field. An element's sites are numbered in the structure's order.", "The listed frequencies are harmonic, at Γ and transverse, with each degenerate set given once. Stability away from Γ wasn't calculated.", "The remaining notes are on the crystal's structure and ground state.", "r²SCAN binds monovalent Cu in halides too weakly against divalent Cu and the metal, by 0.3 to 0.5 eV for each Cu atom in our tests against measurement. So it makes the real CuCl, CuBr and CuI unstable, and halides with less Cu too stable.", "r²SCAN+rVV10 puts Cu's and Ag's filled d levels too high, so such a compound's gap is typically 0.6 to 1.1 eV too narrow, and can close."], "structure": {"cell": {"a": 6.063, "b": 6.665, "c": 7.411, "alpha": 83.05, "beta": 71.29, "gamma": 86.72}, "sites": [["Cu", "2i", 0.0165, 0.2598, 0.4766], ["C", "2i", 0.2836, 0.8064, 0.7632], ["C", "2i", 0.3447, 0.1275, 0.6948], ["C", "2i", 0.4446, 0.0528, 0.0899], ["N", "2i", 0.1667, 0.8753, 0.6461], ["N", "2i", 0.2047, 0.0816, 0.6033], ["N", "2i", 0.3982, 0.9595, 0.7964], ["H", "2i", 0.291, 0.6523, 0.8252], ["H", "2i", 0.282, 0.9807, 0.1777], ["H", "2i", 0.4135, 0.2749, 0.6895], ["H", "2i", 0.4101, 0.2125, 0.0547], ["Br", "2i", 0.2244, 0.5438, 0.2511]], "relaxed_in": "r²SCAN+rVV10", "starting_structure": "a measured one from the Crystallography Open Database"}, "values": {"static_permittivity": 4.4, "electronic_permittivity": 3.28, "ionic_permittivity": 1.12, "refractive_index": 1.81, "principal_refractive_indices": [1.679, 1.842, 1.903], "birefringence": 0.224, "reflectance_below_the_gap": 0.083, "electronic_polarisability_Å3_per_formula_unit": 14.5, "static_permittivity_tensor": [[4.58, -0.08, 0.19], [-0.08, 4.21, 0.13], [0.19, 0.13, 4.41]], "electronic_permittivity_tensor": [[3.35, 0.09, 0.37], [0.09, 3.37, -0.08], [0.37, -0.08, 3.12]], "born_charges_e": [{"site": "Cu", "mean": 0.67, "tensor": [[0.26, 0.03, -0.36], [0.01, 1.01, 0.1], [-0.34, -0.02, 0.74]]}, {"site": "C1", "mean": 0.3, "tensor": [[0.45, 0.44, 0.09], [0.21, 0.34, 0.06], [0.31, 0.26, 0.12]]}, {"site": "C2", "mean": 0.25, "tensor": [[0.17, -0.45, 0.2], [-0.17, 0.2, -0.19], [0.09, -0.35, 0.38]]}, {"site": "C3", "mean": 0.37, "tensor": [[0.57, 0.05, 0.38], [0.09, -0.02, 0.08], [0.4, 0, 0.56]]}, {"site": "N1", "mean": -0.25, "tensor": [[-0.2, 0.24, 0.14], [0.29, -0.23, 0.14], [0.05, 0.21, -0.31]]}, {"site": "N2", "mean": -0.25, "tensor": [[-0.18, -0.24, 0.13], [-0.28, -0.31, -0.25], [0.08, -0.11, -0.26]]}, {"site": "N3", "mean": -0.65, "tensor": [[-0.78, -0.07, -0.6], [-0.11, -0.52, 0.04], [-0.48, -0.1, -0.64]]}, {"site": "H1", "mean": 0.24, "tensor": [[0.23, -0.07, -0.04], [-0.03, 0.17, 0.01], [-0.04, -0.01, 0.3]]}, {"site": "H2", "mean": 0.05, "tensor": [[-0.03, -0.04, -0.05], [-0.02, 0.2, -0.01], [-0.09, -0.01, -0.02]]}, {"site": "H3", "mean": 0.25, "tensor": [[0.35, 0.16, 0], [0.1, 0.25, 0.04], [-0.04, 0.03, 0.16]]}, {"site": "H4", "mean": 0.1, "tensor": [[0.05, 0, -0.13], [-0.06, 0.14, 0.04], [-0.14, 0.08, 0.13]]}, {"site": "Br", "mean": -1.09, "tensor": [[-0.88, -0.03, 0.25], [-0.03, -1.22, -0.07], [0.19, 0.03, -1.17]]}], "infrared_active_frequencies_cm-1": [59, 96, 117, 143, 150, 152, 181, 224, 247, 361, 418, 640, 679, 697, 769, 816, 858, 978, 1012, 1095, 1185, 1201, 1224, 1334, 1371, 1418, 1470, 1496, 1552, 3049, 3119, 3216, 3259], "permittivity_that_each_adds": [0.31, 0.06, 0.35, 0.02, 0.16, 0.02, 0.07, 0.04, 0.01, 0.0, 0.0, 0.03, 0.0, 0.0, 0.0, 0.01, 0.01, 0.0, 0.0, 0.0, 0.0, 0.01, 0.0, 0.0, 0.0, 0.0, 0.0, 0.0, 0.0, 0.0, 0.0, 0.0, 0.0], "other_optical_frequencies_cm-1": [42, 62, 90, 99, 117, 136, 149, 164, 175, 210, 234, 339, 372, 634, 683, 808, 822, 859, 985, 999, 1059, 1073, 1101, 1200, 1207, 1293, 1371, 1389, 1416, 1463, 1488, 1559, 3034, 3101, 3215, 3259], "highest_polar_longitudinal_frequency_cm-1": 3260}, "ground_state": {"method": "r²SCAN+rVV10", "program": "dft", "energy_above_hull_meV_per_atom": 232, "magnetic_order": "none"}, "notes_on_the_results": {"notes": ["Light that passes straight through the layers has indices of 1.837 and 1.902, which differ by 0.065.", "For a field straight across the layers the static permittivity is 4.31. Of the 1.12 that the ions add to the mean permittivity, 0.35 comes from the vibration at 117 cm⁻¹ (kinetic energy 52% Br and 44% Cu), 0.31 from that at 59 cm⁻¹ (61% Br and 22% Cu) and 0.16 from that at 150 cm⁻¹ (57% Br and 38% Cu). The polar vibrations' mean frequency, weighted by what each adds and taken over inverse squares, is 91 cm⁻¹.", "The lowest optical vibration's kinetic energy is 95% Br, and the highest one's 91% H.", "The structure's symmetry forbids piezoelectricity."]}, "run_times": {"this_property": ["r²SCAN+rVV10 finite-difference Γ-point phonons with their ground state (24 atoms, 60 k-points): 9.2 min on 16 vCPUs (Intel Xeon).", "r²SCAN DFPT permittivity and Born charges with their ground state (24 atoms, 60 k-points, further k-points of its own for the field's response): 38 s on 16 vCPUs (Intel Xeon).", "Together these used 2.6 vCPU-hours."]}}